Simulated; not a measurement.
{"formula": "TlCuTiTe3", "space_group": "P2_1/m", "property": "orbital make-up of the electronic states", "method": {"name": "r²SCAN+rVV10, with Löwdin's projections of the states", "program": "our DFT code", "known_error": "In our tests on 61 crystals, our DFT code and VASP agreed within 0.05 eV on a centre and 1 point on a share nine times in ten, but another choice of orbitals often changes a share by 10 to 60% of itself, and typically moves a centre by 0.1 eV, or by 0.3 for an early metal's d and 0.7 for a metal's p."}, "notes": ["Our DFT code projects the states on free atoms' orbitals, made orthogonal by Löwdin's method, and our own script averages over energy, so counts and shares are approximate.", "A shell's centre is the mean energy of the middle 80% of its filled states, over all its element's atoms, and its marks are the means around their 10% and 90% points. Its count includes its share of the bonds, so a formally empty shell has one too.", "The shares of the highest filled and the lowest empty state are means over any states that are degenerate with them. Those within 0.3 eV can differ, since a flatter band nearby can outweigh that state.", "The rest of the states lies in shells that aren't named, such as most elements' outer s, or in no orbital, as between the atoms. Most metals' empty p shells aren't projected on, so their neighbours' counts and shares take in part of that weight.", "These states are calculated without spin–orbit coupling, which would split Te 5p and Tl 6p, and could mix or swap the make-up of the band edges.", "The remaining notes are on the crystal's structure and ground state.", "The ground state's two gaps alone don't show whether spin–orbit coupling has inverted the bands.", "r²SCAN+rVV10 puts Cu's and Ag's filled d levels too high, so such a compound's gap is typically 0.6 to 1.1 eV too narrow, and can close."], "structure": {"cell": {"a": 8.504, "b": 3.973, "c": 10.364, "beta": 112.23}, "sites": [["Tl", "2e", 0.2195, 0.25, 0.2115], ["Cu", "2e", 0.4222, 0.25, 0.8994], ["Ti", "2e", 0.79, 0.25, 0.3255], ["Te", "2e", 0.4247, 0.25, 0.6509], ["Te", "2e", 0.7509, 0.25, 0.0563], ["Te", "2e", 0.9548, 0.25, 0.6222]], "relaxed_in": "r²SCAN+rVV10", "starting_structure": "a calculated one from the Materials Project"}, "values": {"filled_shells": {"Tl 6s": {"electrons_per_atom": 1.9, "centre_eV": -5.52, "lower_mark_eV": -7.0, "upper_mark_eV": -2.1}, "Tl 6p": {"electrons_per_atom": 1.1, "centre_eV": null, "lower_mark_eV": null, "upper_mark_eV": -1.5}, "Cu 3d": {"electrons_per_atom": 9.8, "centre_eV": -3.03, "lower_mark_eV": -4.1, "upper_mark_eV": -1.7}, "Ti 3d": {"electrons_per_atom": 2.8, "centre_eV": -2.4, "lower_mark_eV": -5.8, "upper_mark_eV": -0.8}, "Te 5s": {"electrons_per_atom": 1.8, "centre_eV": -11.56, "lower_mark_eV": -12.4, "upper_mark_eV": -8.4}, "Te 5p": {"electrons_per_atom": 4.5, "centre_eV": -3.07, "lower_mark_eV": -5.4, "upper_mark_eV": -1.1}}, "shares_within_0.3_eV_of_the_valence_band_top_percent": {"Te 5p": 53, "Ti 3d": 30, "Cu 3d": 8, "Tl 6s": 4, "Tl 6p": 2, "the rest": 3}, "shares_within_0.3_eV_of_the_conduction_band_bottom_percent": {"Ti 3d": 75, "Te 5p": 12, "Tl 6p": 5, "Cu 3d": 2, "Te 5s": 1, "Tl 6s": 1, "the rest": 4}, "shares_of_the_highest_filled_state_percent": {"Te 5p": 53, "Ti 3d": 37, "Cu 3d": 8, "the rest": 1}, "shares_of_the_lowest_empty_state_percent": {"Ti 3d": 81, "Te 5p": 7, "Tl 6p": 4, "Te 5s": 1, "Cu 3d": 1, "the rest": 6}}, "ground_state": {"method": "r²SCAN+rVV10", "program": "our DFT code", "energy_above_hull_meV_per_atom": 0, "magnetic_order": "none"}, "notes_on_the_results": {"notes": ["Part of Tl 6p lies far down, among the s bands, which pull its lower mark down to −11.9 eV, and can pull its centre too, which comes out at −5.05 eV, so neither is given as a value.", "Energies are from the valence-band top, and states are counted down to −12 eV, or −17 for Tl 6s, Tl 6p, Ti 3d, Te 5s and Te 5p. A shell may have gaps between its marks, so its centre is a mean and needn't be a level. Weight in a distant band can pull a mark far out, and the centre too."]}, "run_times": {"this_property": ["Our DFT code, r²SCAN+rVV10 single point with density of states (12 atoms, 96 k-points, 588-point k-mesh for the density of states): 35 s on 16 vCPUs (AMD EPYC)."]}}